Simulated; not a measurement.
{"formula": "KBaPaO4", "space_group": "I4mm", "property": "relaxed structure and formation energy", "method": {"name": "r²SCAN", "program": "dft", "known_error": "On compounds of Pa to Cm in our tests, with or without rVV10, it missed over 50 measured formation enthalpies by 0.07 to 0.08 eV per atom and 147 volumes by 2.2% on average. Its competing phases and elements may have used any of our builds. Put on one zero, their energies agreed within 0.13 meV per atom in nine of ten, but about one magnetic run in fifty ended in another state."}, "notes": ["A learned potential took the relaxation's first steps, and DFT finished it. No distortion of lower symmetry was looked for, except any that an order of spins or orbitals brings, so the crystal may be unstable against one.", "The values with spin–orbit coupling rest on a further run, with no atom moved. All the others leave it out. With Pa to Cm we haven't tested the coupling's effect on the formation energy against measurement, and it can differ much between functionals and between programs.", "The hull is built from a list of measured and predicted phases of these elements, in the same method. Most of those were relaxed by a learned potential and then loosely by DFT, which in a few left the potential's cell as it was.", "In our tests the cohesive energies of Th to Cm missed by up to 1 eV per atom.", "A label such as O1 counts that element's sites, in the structure's order.", "The formation energy is relative to bcc K, bcc Ba, tetragonal Pa and O₂ molecules.", "Our list of phases has no other structure of this formula, so none was compared.", "Few compounds of Pa have been made, so a missing competing phase is likelier than usual.", "Protactinium has no stable isotope, so this crystal is radioactive.", "Where empty 5f levels set the gap, that in r²SCAN can be far narrower than a hybrid functional's, and we haven't tested it against measurement.", "With spin–orbit coupling a gap in r²SCAN is usually too narrow, so it needn't be nearer the real one than the gap without."], "values": {"formation_energy_eV_per_atom": -3.24, "energy_above_hull_meV_per_atom": 0, "cohesive_energy_eV_per_atom": 6.19, "band_gap_eV": 3.7, "gap_is_direct": true, "least_direct_gap_eV": 3.7, "density_g_per_cm3": 5.97, "volume_Å3_per_atom": 18.73, "magnetic_order": "none", "formation_energy_with_spin_orbit_eV_per_atom": -3.255, "band_gap_with_spin_orbit_eV": 3.22, "least_direct_gap_with_spin_orbit_eV": 3.33, "dimensions_of_bonding": 3, "is_polar": true, "nearest_neighbours_Å": {"Pa–O": 2.08, "Ba–O": 2.54, "K–O": 2.63}, "neighbours": {"K": "9 O (1 at 2.63, 4 at 3.06 and 4 at 3.13 Å)", "Ba": "9 O (1 at 2.54, 4 at 2.93 and 4 at 3.13 Å)", "Pa": "6 O (1 at 2.08, 1 at 2.11 and 4 at 2.22 Å) [PaO₆ octahedron, angles 86 to 94°]", "O1": "1 Pa at 2.08 Å, 1 Ba at 2.54 Å and 4 K at 3.13 Å", "O2": "1 Pa at 2.11 Å, 1 K at 2.63 Å and 4 Ba at 3.13 Å", "O3": "2 Pa at 2.22 Å (172° apart), 2 Ba at 2.93 Å and 2 K at 3.06 Å"}, "shortest_distances_of_other_pairs_Å": {"K–Pa": 3.69, "Ba–Pa": 3.75}, "lowest_mixture_of_other_formulas": [{"formula": "Ba4Pa2O9", "space_group": "P2_1/c", "share_of_atoms": 0.429, "formation_energy_eV_per_atom": -3.489, "structure_is_by_analogy": true}, {"formula": "K2BaPa2O7", "space_group": "I4/mmm", "share_of_atoms": 0.343, "formation_energy_eV_per_atom": -3.295, "structure_is_by_analogy": true}, {"formula": "K3PaO4", "space_group": "P2/c", "share_of_atoms": 0.229, "formation_energy_eV_per_atom": -2.691, "structure_is_by_analogy": true}], "energy_above_that_mixture_meV_per_atom": 0}, "structure": {"cell": {"a": 4.423, "c": 13.404}, "sites": [["K", "2a", 0, 0, 0], ["Ba", "2a", 0, 0, 0.3013], ["Pa", "2a", 0, 0, 0.6463], ["O", "2a", 0, 0, 0.491], ["O", "2a", 0, 0, 0.8036], ["O", "4b", 0, 0.5, 0.1578]], "relaxed_in": "r²SCAN", "before_relaxation": {"source": "a calculated one from the Alexandria database", "space_group": "I4mm", "cell": {"a": 4.457, "c": 13.541}, "sites": [["K", "2a", 0, 0, 0], ["Ba", "2a", 0, 0, 0.3015], ["Pa", "2a", 0, 0, 0.6473], ["O", "2a", 0, 0, 0.4931], ["O", "2a", 0, 0, 0.8039], ["O", "4b", 0, 0.5, 0.1588]]}}, "notes_on_the_results": {"notes": ["Through its 9 O, Ba shares faces with 4 Ba and 4 Pa, and corners with 4 Ba and 1 Pa. Through its 6 O, Pa shares faces with 4 Ba, and corners with 1 Ba and 4 Pa (Pa–O–Pa 172°). That count leaves out K.", "The relaxed crystal is itself among the listed phases, one from Alexandria.", "No moments survive from a start with parallel spins.", "The band gap is direct, at the zone-boundary point k = (0, 0, 1). The conduction bands are as low at a point near k = (0.33, 0.33, 1), to within 0.01 eV. Here k is in the reciprocal axes of the conventional cell."]}, "run_times": {"relaxation_and_ground_state": ["The learned potential PET-MAD, first guess at the structure, which DFT may not use (7 atoms): 17 s on 4 vCPUs (AMD EPYC).", "r²SCAN single point, 3 runs (7 atoms): from 5 s (75 k-points) to 6 s (288 k-points) on 4 vCPUs, summing to 17 s.", "r²SCAN relaxation (7 atoms, 64 k-points, 5 steps): 7 s on 4 vCPUs (Intel Xeon).", "r²SCAN single point with band energies, 2 runs (7 atoms, 75 k-points): 5 s (bands at 10 k-points) and 11 s (bands at 55 k-points) on 4 vCPUs (Intel Xeon).", "r²SCAN+SOC single point with band energies (7 atoms, 75 k-points, bands at 11 k-points): 8 s on 4 vCPUs (AMD EPYC).", "r²SCAN+SOC single point with band energies (7 atoms, 75 k-points, with a search for the band edges over many further k-points): 6 s on 16 vCPUs (AMD EPYC).", "Together these used 5.9 vCPU-minutes."]}}